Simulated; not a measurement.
{"formula": "NbFe3", "space_group": "R-3m", "property": "plasma frequency and Fermi velocity", "method": {"name": "r²SCAN", "program": "The DFT code and BoltzTraP2 26.3.1", "known_error": "In our tests on 28 metals, its plasma frequencies missed the measured ones by 13% in the median and were mostly too high, most of all in the magnets Fe and FeSn, at 1.7 and 2.6 times the measured."}, "notes": ["BoltzTraP2 interpolated the bands from 1030 irreducible k-points. The sums over the Fermi surface are at 300 K, without spin–orbit coupling. The plasma frequency is Drude's, unscreened. All electrons are taken to have one mean free path λ, which isn't calculated. Correlations that make electrons heavier are left out.", "These are the figures of the magnetic order that is given, and can change much with that order.", "The remaining notes are on the crystal's structure and ground state.", "r²SCAN puts the magnetic metals Cr, Fe and Co too low in energy beside many of their compounds, so one that has been made can seem unstable, most of all where that element is among its competing phases.", "r²SCAN can give a metal moments that are too large, or that the real one lacks, and can choose the wrong order."], "caution": "The crystal's structure or ground state is in some doubt; see the notes after the results.", "values": {"plasma_frequency_eV": 2.5, "rms_fermi_velocity_1e5_m_per_s": 1.72, "resistivity_times_mean_free_path_1e-16_ohm_m2": 15.8, "lowest_plasma_frequency_eV": 1.94, "highest_plasma_frequency_eV": 2.73, "resistivity_times_mean_free_path_along_best_axis_1e-16_ohm_m2": 13.7, "resistivity_times_mean_free_path_along_worst_axis_1e-16_ohm_m2": 22.9, "spin_polarisation_of_current_percent": 10}, "structure": {"cell": {"a": 4.827, "c": 23.726}, "sites": [["Nb", "3a", 0, 0, 0], ["Nb", "6c", 0, 0, 0.1414], ["Fe", "3b", 0, 0, 0.5], ["Fe", "6c", 0, 0, 0.3327], ["Fe", "18h", 0.1654, 0.8346, 0.2485]], "relaxed_in": "r²SCAN", "starting_structure": "a calculated one from the Alexandria database"}, "ground_state": {"method": "r²SCAN", "program": "dft", "energy_above_hull_meV_per_atom": 91, "magnetic_order": "ferrimagnetic"}, "notes_on_the_results": {"notes": ["The plasma frequency is 2.73 eV in the ab plane and 1.94 along c, with a root mean square of 2.50.", "The resistivity times λ is 13.7 × 10⁻¹⁶ Ω m² in the ab plane and 22.9 along c, with a harmonic mean of 15.8.", "The mean plasma frequency is 1.85 eV for the majority spin and 1.67 eV for the minority spin, which add in squares. In these sums the two spins have 0.47 and 0.61 states per eV and atom, with root-mean-square velocities of 1.94 and 1.53 × 10⁵ m/s. With one relaxation time, the current's spin polarisation is 10%, in favour of the majority spin.", "The remaining notes are on the crystal's structure and ground state.", "Another structure of this formula, one from the Materials Project in space group Fm-3m, lies 38 meV per atom below the crystal."]}, "run_times": {"this_property": ["r²SCAN single point with band energies, 10 runs (12 atoms, 500 k-points, spin-polarised): from 13 s (bands at 198 k-points) to 84 s (bands at 320 k-points) on 16 vCPUs, summing to 6.4 min.", "BoltzTraP2, band interpolation and Boltzmann transport, 4 runs (12 atoms, 20 bands): from 6 s (58 irreducible k-points) to 14 s (1,030 irreducible k-points) on 4 vCPUs (AMD EPYC), summing to 36 s.", "Together these used 1.7 vCPU-hours."]}}